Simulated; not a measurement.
{"formula": "La2GaBi4", "space_group": "P-4m2", "property": "plasma frequency and Fermi velocity", "method": {"name": "r²SCAN+rVV10", "program": "The DFT code and BoltzTraP2 26.3.1", "known_error": "In our tests on 28 metals, its plasma frequencies missed the measured ones by 13% in the median and were mostly too high, most of all in the magnets Fe and FeSn, at 1.7 and 2.6 times the measured."}, "notes": ["BoltzTraP2 interpolated the bands from 252 irreducible k-points. The sums over the Fermi surface are at 300 K, without spin–orbit coupling. The plasma frequency is Drude's, unscreened. All electrons are taken to have one mean free path λ, which isn't calculated. Correlations that make electrons heavier are left out."], "structure": {"cell": {"a": 4.624, "c": 10.126}, "sites": [["La", "2g", 0, 0.5, 0.2459], ["Ga", "1a", 0, 0, 0], ["Bi", "1c", 0.5, 0.5, 0.5], ["Bi", "1d", 0, 0, 0.5], ["Bi", "2g", 0, 0.5, 0.8405]], "relaxed_in": "r²SCAN+rVV10", "starting_structure": "a calculated one from the Alexandria database"}, "values": {"plasma_frequency_eV": 4.27, "rms_fermi_velocity_1e5_m_per_s": 9.11, "resistivity_times_mean_free_path_1e-16_ohm_m2": 28.1, "lowest_plasma_frequency_eV": 1.07, "highest_plasma_frequency_eV": 5.18, "resistivity_times_mean_free_path_along_best_axis_1e-16_ohm_m2": 19.5, "resistivity_times_mean_free_path_along_worst_axis_1e-16_ohm_m2": 230}, "ground_state": {"method": "r²SCAN+rVV10", "program": "dft", "energy_above_hull_meV_per_atom": 37, "magnetic_order": "none"}, "notes_on_the_results": {"notes": ["The plasma frequency is 5.18 eV in the ab plane and 1.07 along c, with a root mean square of 4.27. On their own k-mesh, these sums have 0.26 states per eV and atom at the Fermi level.", "The resistivity times λ is 19.5 × 10⁻¹⁶ Ω m² in the ab plane and 230 along c, with a harmonic mean of 28.1."]}, "run_times": {"this_property": ["r²SCAN+rVV10 single point with band energies (7 atoms, 196 k-points, bands at 50 k-points): 25 s on 4 vCPUs (AMD EPYC).", "r²SCAN+rVV10 single point with band energies, 4 runs (7 atoms, 196 k-points): from 11 s (bands at 105 k-points) to 21 s (bands at 320 k-points) on 16 vCPUs (AMD EPYC), summing to 64 s.", "BoltzTraP2, band interpolation and Boltzmann transport, 3 runs (7 atoms, 4 bands): from 6 s (50 irreducible k-points) to 8 s (252 irreducible k-points) on 4 vCPUs (AMD EPYC), summing to 21 s.", "Together these used 20 vCPU-minutes."]}}